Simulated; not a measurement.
{"series": "Capture at the levels of Ba_Hf–S_O in monoclinic HfO₂", "what_changes": "the charge", "about": "These values are gathered from the members' own records, and the series may have further members that aren't given here. A pair of members is compared in the methods that have both. The methods disagree on it if two put it in opposite orders, each by more than any stated margin, and it's otherwise too close to tell if one is within that margin. Signs are counted likewise. A percentage is null where the mean size is within the margin. Agreement between methods doesn't show that they're right.", "quantities": [{"quantity": "the level above the valence band, in eV", "methods_and_checks": ["DFT, in supercells of 120 to 224 sites, with the screened hybrid HSE06, r²SCAN with 1/ε∞ of exact exchange (DD-r²SCAN), the middle-range hybrid HISS and plain r²SCAN. Each has its own band edges and its own curves, along the line between the two charges' minima. A small v is a vacancy. HSE06's levels passed their lab check, missing 55 measured ones, mostly in Si, Ge and GaN, by 0.13 eV on average (10% of the gap), while HISS's and r²SCAN's failed it. HSE06's differences within a host missed by 0.14 eV, nearly their own mean size, its only three in oxides were about 0.4 eV too shallow, and no gate oxide or silicon nitride was checked."], "members": [{"member": "(+3/+2)", "note": "It lies on site 2 of O's 2 kinds (3 Hf at a mean 2.08 Å in the crystal). +3 is never the stable charge. Its own record has further notes. In Ba_Hf–S_O(+3), S has left its site. In Ba_Hf–S_O(+2), S has left its site.", "HSE06": 1.04, "DD-r²SCAN": 1.49, "HISS": 1.5, "r²SCAN": 0.4}, {"member": "(+1/0)", "note": "It lies on site 2 of O's 2 kinds (3 Hf at a mean 2.08 Å in the crystal). +1 is never the stable charge. Its own record has further notes. In Ba_Hf–S_O(+1), S has left its site. In Ba_Hf–S_O(0), S has left its site.", "HSE06": 1.47, "DD-r²SCAN": 1.88, "HISS": 1.95, "r²SCAN": 0.76}, {"member": "(-1/-2)", "note": "It lies on site 2 of O's 2 kinds (3 Hf at a mean 2.08 Å in the crystal). -1 is never the stable charge. Its own record has further notes. In Ba_Hf–S_O(-1), S has left its site.", "HSE06": 2.35, "DD-r²SCAN": 2.79, "HISS": 2.88}]}, {"quantity": "the mean of the two charges' relaxation energies, in eV", "methods_and_checks": ["DFT, in supercells of 120 to 224 sites, with the screened hybrid HSE06, r²SCAN with 1/ε∞ of exact exchange (DD-r²SCAN), the middle-range hybrid HISS and plain r²SCAN. Each has its own band edges and its own curves, along the line between the two charges' minima. A small v is a vacancy. These missed their lab check: 20 in HSE06, mostly in GaN, were too large by 0.17 eV on average (53% of their mean), as an offset and not a factor, though changes within a host were good to 28%."], "members": [{"member": "(+3/+2)", "note": "It lies on site 2 of O's 2 kinds (3 Hf at a mean 2.08 Å in the crystal). +3 is never the stable charge. Its own record has further notes. In Ba_Hf–S_O(+3), S has left its site. In Ba_Hf–S_O(+2), S has left its site. r²SCAN's rests on an extended curve.", "HSE06": 1.3, "HISS": 1.48, "r²SCAN": 1.13}, {"member": "(+1/0)", "note": "It lies on site 2 of O's 2 kinds (3 Hf at a mean 2.08 Å in the crystal). +1 is never the stable charge. Its own record has further notes. In Ba_Hf–S_O(+1), S has left its site. In Ba_Hf–S_O(0), S has left its site.", "HSE06": 1.34, "DD-r²SCAN": 1.42, "HISS": 1.49, "r²SCAN": 1.13}, {"member": "(-1/-2)", "note": "It lies on site 2 of O's 2 kinds (3 Hf at a mean 2.08 Å in the crystal). -1 is never the stable charge. Its own record has further notes. In Ba_Hf–S_O(-1), S has left its site.", "HSE06": 1.18, "DD-r²SCAN": 1.21, "HISS": 1.26, "r²SCAN": 1.03}]}, {"quantity": "the classical barrier to capturing an electron, in eV, where the level is in the gap and the curves give one under 2.5", "methods_and_checks": ["DFT, in supercells of 120 to 224 sites, with the screened hybrid HSE06, r²SCAN with 1/ε∞ of exact exchange (DD-r²SCAN), the middle-range hybrid HISS and plain r²SCAN. Each has its own band edges and its own curves, along the line between the two charges' minima. A small v is a vacancy. These missed their lab check: half of 16 in HSE06 were 0.12 to 2.3 eV where the measured activation energy is under 0.09, so a high one doesn't show that the real capture is slow."], "members": [{"member": "(+3/+2)", "note": "It lies on site 2 of O's 2 kinds (3 Hf at a mean 2.08 Å in the crystal). +3 is never the stable charge. Its own record has further notes. In Ba_Hf–S_O(+3), S has left its site. In Ba_Hf–S_O(+2), S has left its site. HSE06's, DD-r²SCAN's, HISS's and r²SCAN's rest on an extended curve."}, {"member": "(+1/0)", "note": "It lies on site 2 of O's 2 kinds (3 Hf at a mean 2.08 Å in the crystal). +1 is never the stable charge. Its own record has further notes. In Ba_Hf–S_O(+1), S has left its site. In Ba_Hf–S_O(0), S has left its site. HSE06's is over 2.5."}, {"member": "(-1/-2)", "note": "It lies on site 2 of O's 2 kinds (3 Hf at a mean 2.08 Å in the crystal). -1 is never the stable charge. Its own record has further notes. In Ba_Hf–S_O(-1), S has left its site. DD-r²SCAN's rests on an extended curve."}]}, {"quantity": "the classical barrier to capturing a hole, in eV, where the level is in the gap and the curves give one under 2.5", "methods_and_checks": ["DFT, in supercells of 120 to 224 sites, with the screened hybrid HSE06, r²SCAN with 1/ε∞ of exact exchange (DD-r²SCAN), the middle-range hybrid HISS and plain r²SCAN. Each has its own band edges and its own curves, along the line between the two charges' minima. A small v is a vacancy. These missed their lab check: half of 16 in HSE06 were 0.12 to 2.3 eV where the measured activation energy is under 0.09, so a high one doesn't show that the real capture is slow."], "members": [{"member": "(+3/+2)", "note": "It lies on site 2 of O's 2 kinds (3 Hf at a mean 2.08 Å in the crystal). +3 is never the stable charge. Its own record has further notes. In Ba_Hf–S_O(+3), S has left its site. In Ba_Hf–S_O(+2), S has left its site.", "HSE06": 0.0, "DD-r²SCAN": 0.03, "HISS": 0.02}, {"member": "(+1/0)", "note": "It lies on site 2 of O's 2 kinds (3 Hf at a mean 2.08 Å in the crystal). +1 is never the stable charge. Its own record has further notes. In Ba_Hf–S_O(+1), S has left its site. In Ba_Hf–S_O(0), S has left its site. r²SCAN's rests on an extended curve.", "HSE06": 0.06, "r²SCAN": 0.01}, {"member": "(-1/-2)", "note": "It lies on site 2 of O's 2 kinds (3 Hf at a mean 2.08 Å in the crystal). -1 is never the stable charge. Its own record has further notes. In Ba_Hf–S_O(-1), S has left its site. HSE06's rests on an extended curve."}]}]}